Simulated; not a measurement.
{"formula": "FeAgZn", "space_group": "P4/nmm", "property": "electric field gradients and quadrupole couplings", "method": {"name": "r²SCAN", "program": "dft", "known_error": "In our tests on 74 crystals, none a known magnet or with a U, 83 quadrupole couplings lay typically 10% from the measured ones, but small ones can be far off, and in four salts with nearly degenerate d orbitals Fe's Mössbauer splittings were mostly 1.6 to 3 times too large."}, "notes": ["The gradients are for atoms at rest. Vzz is the tensor's principal value of largest size. A coupling is the size of eQVzz/h, for the isotope's tabulated quadrupole moment Q (Stone, IAEA, INDC(NDS)-0833, 2021).", "The gradients are those of the magnetic state, whose order, uneven filling of the orbitals or slight distortion can give a site a gradient or an asymmetry that the structure's symmetry forbids. Where it makes a site's atoms differ, the largest is given. An NQR line leaves out the hyperfine field of that order, which would split it.", "The remaining notes are on the crystal's structure and ground state.", "r²SCAN puts the magnetic metals Cr, Fe and Co too low in energy beside many of their compounds, so one that has been made can seem unstable, most of all where that element is among its competing phases.", "r²SCAN can give a metal moments that are too large, or that the real one lacks, and can choose the wrong order."], "caution": "Some of these results are doubtful; see the notes after them.", "values": {"sites": {"Fe": {"Vzz_1e21_V_per_m2": 5.3, "asymmetry": 0.0}, "Ag": {"Vzz_1e21_V_per_m2": -1.06, "asymmetry": 0.0}, "Zn": {"Vzz_1e21_V_per_m2": -0.76, "asymmetry": 0.0, "Vzz_axis": "along c (towards a neighbouring Fe)", "isotope": "67Zn", "quadrupole_coupling_size_MHz": 2.25, "highest_NQR_line_MHz": 0.676}}}, "structure": {"origin_choice": 2, "cell": {"a": 3, "c": 9.52}, "sites": [["Fe", "2c", 0.25, 0.25, 0.0626], ["Ag", "2c", 0.25, 0.25, 0.395], ["Zn", "2c", 0.25, 0.25, 0.783]], "relaxed_in": "r²SCAN", "starting_structure": "a calculated one from the Alexandria database"}, "ground_state": {"method": "r²SCAN", "program": "dft", "energy_above_hull_meV_per_atom": 51, "magnetic_order": "antiferromagnetic"}, "notes_on_the_results": {"notes": ["At Zn, a coarser mesh of k-points changes the gradient by 6%.", "At Fe and Ag, a coarser mesh of k-points may change the gradient by up to a quarter, or by 0.04 × 10²¹ V/m² where it is small."]}, "run_times": {"this_property": ["r²SCAN single point with electric field gradients, 2 runs (12 atoms, spin-polarised): 21 s (576 k-points) and 31 s (1,156 k-points) on 16 vCPUs (AMD EPYC)."]}}